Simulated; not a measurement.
{"formula": "Sr2MnNi3Ge4", "space_group": "P-4m2", "property": "relaxed structure and formation energy", "method": {"name": "r²SCAN", "program": "dft", "known_error": "On magnetic metals in our tests, it missed measured formation enthalpies by 0.08 eV per atom and volumes by 2% on average. Its competing phases and elements may have used any of our builds. Put on one zero, their energies agreed within 0.13 meV per atom in nine of ten, but about one magnetic run in fifty ended in another state."}, "notes": ["A learned potential took the relaxation's first steps, and DFT finished it. No distortion of lower symmetry was looked for, except any that an order of spins or orbitals brings, so the crystal may be unstable against one.", "The hull is built from a list of measured and predicted phases of these elements, in the same method. Most of those were relaxed by a learned potential and then loosely by DFT, which in a few left the potential's cell as it was.", "In our tests the cohesive energies of 22 transition metals missed by 0.4 eV per atom on average, and a compound carries its elements' errors in proportion.", "The states at the Fermi level are averaged over about 0.1 eV.", "A label such as Ni1 counts that element's sites, in the structure's order.", "Our list of phases has no other structure of this formula, so none was compared.", "r²SCAN can give a metal moments that are too large, or that the real one lacks, and can choose the wrong order."], "values": {"formation_energy_eV_per_atom": -0.462, "energy_above_hull_meV_per_atom": 59, "cohesive_energy_eV_per_atom": 4.09, "band_gap_eV": 0.0, "states_at_fermi_level_per_eV_per_atom": 0.5, "unenhanced_sommerfeld_coefficient_mJ_per_K2_per_mol_of_atoms": 1.17, "density_g_per_cm3": 6.47, "volume_Å3_per_atom": 17.9, "magnetic_order": "ferromagnetic", "kind_of_order_is_decided_in_this_method": true, "net_moment_μB_per_formula_unit": 3.38, "dimensions_of_bonding": 3, "is_polar": false, "nearest_neighbours_Å": {"Ni–Ge": 2.41, "Mn–Ge": 2.5, "Sr–Ge": 3.22}, "neighbours": {"Sr": "8 Ge (4 at 3.22 and 4 at 3.25 Å), 6 Ni (4 at 3.24 and 2 at 3.33 Å) and 2 Mn at 3.33 Å", "Mn": "4 Ge at 2.50 Å, 4 Ni at 2.97 Å and 4 Sr at 3.33 Å", "Ni1": "4 Ge at 2.50 Å, 4 Mn at 2.97 Å and 4 Sr at 3.33 Å", "Ni2": "5 Ge (4 at 2.41 and 1 at 2.53 Å) and 4 Sr at 3.24 Å", "Ge1 and Ge2": "4 Ni at 2.41 Å, 4 Ge at 2.97 Å and 4 Sr at 3.25 Å", "Ge3": "2 Mn at 2.50 Å, 3 Ni (2 at 2.50 and 1 at 2.53 Å) and 4 Sr at 3.22 Å"}, "shortest_distances_of_other_pairs_Å": {"Ni–Ni": 3.8}, "lowest_mixture_of_other_formulas": [{"formula": "SrNi2Ge2", "space_group": "I4/mmm", "share_of_atoms": 0.75, "formation_energy_eV_per_atom": -0.521, "structure_is_from": "the Materials Project"}, {"formula": "SrMn2Ge2", "space_group": "I4/mmm", "share_of_atoms": 0.25, "formation_energy_eV_per_atom": -0.521, "structure_is_from": "the Materials Project"}], "energy_above_that_mixture_meV_per_atom": 59}, "structure": {"cell": {"a": 4.207, "c": 10.112}, "sites": [["Sr", "2g", 0, 0.5, 0.2549], ["Mn", "1a", 0, 0, 0], ["Ni", "1b", 0.5, 0.5, 0], ["Ni", "2g", 0, 0.5, 0.617], ["Ge", "1c", 0.5, 0.5, 0.5], ["Ge", "1d", 0, 0, 0.5], ["Ge", "2g", 0, 0.5, 0.8671]], "relaxed_in": "r²SCAN", "before_relaxation": {"source": "a calculated one from the Alexandria database", "space_group": "P-4m2", "cell": {"a": 4.207, "c": 10.244}, "sites": [["Sr", "2g", 0, 0.5, 0.2539], ["Mn", "1a", 0, 0, 0], ["Ni", "1b", 0.5, 0.5, 0], ["Ni", "2g", 0, 0.5, 0.6208], ["Ge", "1c", 0.5, 0.5, 0.5], ["Ge", "1d", 0, 0, 0.5], ["Ge", "2g", 0, 0.5, 0.8703]]}}, "notes_on_the_results": {"notes": ["The formation energy is relative to fcc Sr (ferromagnetic in r²SCAN, unlike the real metal; the moments lower that metal by about 8 meV per Sr atom), antiferromagnetic δ-Mn (lower in r²SCAN than its usual form), ferromagnetic fcc Ni and diamond Ge."]}, "run_times": {"relaxation_and_ground_state": ["The learned potential PET-OMat, first guess at the structure, which DFT may not use (10 atoms): 11 s on 4 vCPUs (AMD EPYC).", "r²SCAN single point, 3 runs (10 atoms, spin-polarised): from 19 s (64 k-points) to 48 s (486 k-points) on 4 vCPUs (AMD EPYC), summing to 96 s.", "r²SCAN single point, 9 runs (spin-polarised): from 17 s (20 atoms, 128 k-points, light settings) to 68 s (40 atoms, 64 k-points, light settings) on 16 vCPUs (AMD EPYC), summing to 5.0 min.", "r²SCAN relaxation, 2 runs (spin-polarised, 5 steps): 16 s (10 atoms, 256 k-points) and 69 s (20 atoms, 135 k-points) on 16 vCPUs (AMD EPYC).", "r²SCAN single point with band energies (10 atoms, 576 k-points, bands at 126 k-points, spin-polarised): 39 s on 16 vCPUs (AMD EPYC).", "Together these used 2.0 vCPU-hours."]}}